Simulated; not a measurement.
{"formula": "CaAu2Al4", "space_group": "Pnma", "property": "Bader charges", "method": {"name": "r²SCAN, with Bader's analysis of the density", "program": "our DFT code", "known_error": "In our tests on over 100 crystals, our DFT code's and VASP's mean charges of an element differed by 0.01 e in the median, and by about 0.3 e at most, in perchlorates, where our DFT code's match a calculation with all the electrons."}, "notes": ["Sites are numbered by element in the order of the structure's list, and are given only where an element's atoms differ by 0.05 e or more.", "A Bader charge is not an oxidation state: in a salt it's usually smaller, and in an alloy it also counts how the atoms share the space.", "Our own script averages the atoms' charges, and gives any maximum of the density on a bond between two like atoms of a non-metal or metalloid to those atoms.", "Electrons between the atoms, as in an electride, count as an atom's unless the density has a maximum there.", "The values leave out spin–orbit coupling."], "values": {"mean_charges_e": {"Ca": 1.32, "Au": -3.38, "Al": 1.36}, "charges_of_unlike_sites_e": {"Au1": -3.41, "Au2": -3.35, "Al1": 1.71, "Al2": 1.09, "Al3": 1.58, "Al4": 1.06}, "mean_basin_volumes_Å3": {"Ca": 13.2, "Au": 36.2, "Al": 10.9}}, "structure": {"cell": {"a": 17.084, "b": 4.308, "c": 7.028}, "sites": [["Ca", "4c", 0.1426, 0.25, 0.0294], ["Au", "4c", 0.215, 0.25, 0.5464], ["Au", "4c", 0.4629, 0.25, 0.7507], ["Al", "4c", 0.0634, 0.25, 0.4701], ["Al", "4c", 0.3104, 0.25, 0.2443], ["Al", "4c", 0.3142, 0.25, 0.8456], ["Al", "4c", 0.4648, 0.25, 0.3663]], "relaxed_in": "r²SCAN", "starting_structure": "a calculated one from the Alexandria database"}, "ground_state": {"method": "r²SCAN", "program": "our DFT code", "energy_above_hull_meV_per_atom": 22, "magnetic_order": "none"}, "run_times": {"this_property": ["Our DFT code, r²SCAN single point with Bader charges (28 atoms, 160 k-points): 27 s on 16 vCPUs (AMD EPYC)."]}}